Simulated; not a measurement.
{"formula": "VN", "space_group": "Fm-3m", "property": "shifts of the vibrations at Γ with pressure", "method": {"name": "harmonic modes at Γ, from force constants by displacements in r²SCAN, in cells with 2% less and more volume, with the shape and atoms relaxed, in the same magnetic order", "program": "The DFT code, with our own scripts for the modes and their slopes", "known_error": "In our only test on a metal, Sb, the slope was nearly twice the measured one, while in 14 insulators without moments, half of 62 measured slopes, all under 10 cm⁻¹ per GPa, were met within 0.4."}, "notes": ["A Grüneisen parameter is −d ln ν/d ln V, and a slope is that times the frequency over the bulk modulus, both at zero pressure and 0 K.", "The magnetic order lowers the symmetry, and so splits some lines. Their means are given.", "In our tests, two codes' Grüneisen parameters differed by up to 0.15 for lines above 170 cm⁻¹, and mostly by up to 0.4 for those from 90 to 150, and none under 90 was compared.", "The k-points can move a metal's low modes far: in our tests a denser mesh raised one by half in one metal, and made a large imaginary one real in another.", "The remaining notes are on the crystal's structure and ground state.", "A real form can lie above another if it is made at high pressure or temperature. DFT can also misrank two forms, as r²SCAN puts rutile above anatase, and hcp Co above bcc.", "r²SCAN can give a metal moments that are too large, or that the real one lacks, and can choose the wrong order."], "caution": "Some of these results are doubtful; see the notes after them.", "structure": {"cell": {"a": 4.148}, "sites": [["V", "4a", 0, 0, 0], ["N", "4b", 0.5, 0.5, 0.5]], "relaxed_in": "r²SCAN", "starting_structure": "a measured one from the Crystallography Open Database"}, "values": {"highest_mode_slope_cm-1_per_GPa": 3.2, "highest_mode_gruneisen_parameter": 1.98, "least_gruneisen_parameter_of_modes_from_50_cm-1": 1.98, "modes": [{"frequency_cm-1": 429, "symmetry": "T1u", "allowed_in": "infrared", "gruneisen_parameter": 1.98, "slope_cm-1_per_GPa": 3.2, "kinetic_energy_and_motion": "N 78%, V 22%"}], "bulk_modulus_GPa": 270}, "measured": ["Measured on VN (Fm-3m): bulk modulus 267.7 GPa (film, from elastic constants measured by line-focus acoustic microscopy).", "Measured on VN (Fm-3m): bulk modulus 268 GPa (single crystal, film, Voigt-Reuss-Hill average of measured single-crystal elastic constants)."], "ground_state": {"method": "r²SCAN", "program": "dft", "energy_above_hull_meV_per_atom": 132, "magnetic_order": "antiferromagnetic"}, "notes_on_the_results": {"notes": ["In frozen waves, with the same functional and other k-points, the mode nearest to the one at 429 cm⁻¹ lies at 456, so that frequency is doubtful.", "If it's really a metal, free electrons largely hide the infrared lines.", "A separate calculation of its harmonic spectrum, by frozen waves, found no imaginary mode at its own wavevectors.", "The remaining notes are on the crystal's structure and ground state.", "The crystal lies 132 meV per atom above another structure of this formula, one from the Materials Project in space group P-6m2.", "In its magnetic order, a distortion strains the crystal by up to 2.0%, which is averaged out in the structure that is given."]}, "run_times": {"this_property": ["r²SCAN relaxation in a fixed cell, 5 runs (4 atoms, 5,632 k-points, spin-polarised, 1 step): 8 to 21 s each on 16 vCPUs (AMD EPYC), summing to 59 s.", "r²SCAN finite-difference Γ-point phonons with their ground state, 3 runs (4 atoms, 5,632 k-points, spin-polarised): 57 to 74 s each on 16 vCPUs (AMD EPYC), summing to 3.3 min.", "Together these used 68 vCPU-minutes."]}}